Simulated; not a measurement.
{"formula": "AuZn3", "space_group": "P6_3/mmc", "property": "Mössbauer parameters", "of": {"nucleus": "197Au"}, "method": {"name": "r²SCAN", "program": "dft", "known_error": "Those of linear gold(I) were 11 to 38% too small, and those of square-planar gold(III) up to 1.9 mm/s off, most of all where the measured one is near zero."}, "notes": ["Spin–orbit coupling is left out, which can move the gradients at and beside Au. In our tests it moved some heavy elements' by next to nothing, and Bi's in Bi₂Se₃ by over half.", "The line was fitted to shifts from −1.47 to +2.45 mm/s, so one outside that range may be further off."], "caution": "Some of these results are doubtful; see the notes after them.", "structure": {"cell": {"a": 5.552, "c": 4.431}, "sites": [["Au", "2c", "1/3", "2/3", 0.25], ["Zn", "6h", 0.8348, 0.6696, 0.25]], "relaxed_in": "r²SCAN", "starting_structure": "a calculated one from the Materials Project"}, "values": {"sites": {"Au": {"isomer_shift_mm_per_s": null, "quadrupole_splitting_mm_per_s": -0.18}}}, "ground_state": {"method": "r²SCAN", "program": "dft", "energy_above_hull_meV_per_atom": 17, "magnetic_order": "none"}, "notes_on_the_results": {"notes": ["The parameters are for atoms at rest. Velocities are for the γ ray of 77.3 keV. The splitting has the sign of eQVzz, for the ground level's tabulated quadrupole moment Q of +547 mb (Stone, IAEA, INDC(NDS)-0833, 2021).", "At Au the isomer shift comes out as +2.96 mm/s.", "At Au, a coarser mesh of k-points changes the quadrupole splitting by 0.07 mm/s.", "So its gradient, in 10²¹ V/m², isn't given as a value: Vzz = −1.71 along c and η = 0.", "By Löwdin's projections in the DFT code, Au's d orbitals hold 9.77 electrons, and dxy + dx²−y² − (dxz + dyz)/2 − dz² is +0.01, with z along the axis of Vzz. These counts move charge from anions to cations, so they compare only between sites with like neighbours, and to about 0.03 electron. A positive imbalance makes Vzz more positive, but uneven p orbitals, which aren't counted, often outweigh it.", "The isomer shift is against a source in Pt, from the density at the nucleus by a straight line that is fitted to the measured shifts of 12 sites. It misses those by nearly a fifth of their range, so the shift isn't given as a value.", "The remaining notes are on the crystal's structure and ground state.", "The crystal lies 17 meV per atom above another structure of this formula, a measured one (COD 1510324) in space group Pm-3n."]}, "run_times": {"this_property": ["r²SCAN single point with electric field gradients (8 atoms, 4,275 k-points): 60 s on 4 vCPUs (Intel Xeon).", "r²SCAN single point with electric field gradients on a coarser k-mesh as a check (8 atoms, 2,016 k-points): 20 s on 4 vCPUs (Intel Xeon).", "r²SCAN single point (8 atoms, 891 k-points): 27 s on 4 vCPUs (Intel Xeon).", "Together these used 7.1 vCPU-minutes."]}}